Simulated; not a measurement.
{"formula": "BaRu2O6", "space_group": "P-31m", "property": "barrier to an ion's migration", "of": {"ion": "Ba", "charge": 2, "mechanism": "vacancy", "path": "the easiest"}, "method": {"name": "r²SCAN in a supercell, on paths from nudged elastic bands in the learned potential PET-OMat", "program": "The DFT code, with UPET 0.3.1 and ASE 3.30 for the paths", "known_error": ""}, "notes": ["The barrier is the least energy, above the lowest form of one isolated vacancy, at which the hops that were found join into an endless path. The energy to make the vacancy, its binding to other defects, and zero-point motion are left out.", "The supercell has 54 atoms and repeats every 9.1 Å, with the crystal's lattice held. The vacancy is made by removing Ba²⁺, against a uniform background charge, so no polaron goes with it.", "The potential's own figures come from structures that the learned potential PET-OMat relaxed and DFT didn't. The potential was trained on PBE, and has no notion of charge.", "Within one search, any second potential only recalculates the energies, with no atom moved, and its figures aren't given here.", "The search follows a limited number of forms and hops, and can miss a lower path.", "Fixed settings of the search for hops, unless a run says otherwise: BFGS relaxes the defect's forms to 0.015 eV/Å or for 150 steps, whichever comes first. Each hop is first relaxed halfway along, in up to 5 of the roomiest ways past the atoms in between. Only hops that may bear on a barrier, and a few more, get a band, by one of those ways. Another way gets one only if its middle lies below that band's top, so a lower way can be missed. A band starts with 5 to 9 images between its ends, and has springs of 1 eV/Å² and the improved tangent. FIRE moves it to 0.3 eV/Å or for 25 steps, and then, with its top image climbing and looser limits for the others, to 0.04 eV/Å or for 80 steps. A band that passes a resting place is split there. A top image that hasn't settled is then moved on its own, by BFGS. A hop is given up if its ends relax to other places, if over 0.12 eV/Å is left on its top image, or if an atom jumps over 2.2 Å between images. In a larger cell BFGS relaxes each form and saddle to 0.01 eV/Å or for 110 steps, with a saddle kept from moving along its unstable mode, or along its band if none is found. It counts as lost there if its fastest atom's distance to one of its 4 nearest neighbours changes by over 0.3 Å. Any band still running 120 minutes into the search is stopped, and so is any relaxation at 180 minutes.", "Fixed settings of the denser bands in PET-OMat: up to 12 hops that still have no saddle, and may decide the easiest path or the barrier that was asked for, get such bands from two starts, and keep the lower. Those have 7 to 35 images between their ends, whatever number the run has set, and springs of 5 eV/Å². FIRE moves them whole for up to 250 steps, and only then do their top images climb, by BFGS. They are given up 220 minutes into the search, and in this potential the search's other two limits on time are 180 minutes longer than usual.", "Fixed settings of DFT's correction of a hop: it takes up to 10 quasi-Newton steps, which start from the potential's force constants and move no atom over 0.2 Å. They end once the next is predicted to change the energy by under 0.02 eV, or 0.06 after the last that is allowed, and that change is added. A saddle whose first forces reach 0.15 eV/Å (rms) is also tested by a step off it, if any step is left.", "The remaining notes are on the crystal's structure and ground state.", "r²SCAN can choose the wrong magnetic order, or give one to a crystal that really has none."], "caution": "Some of these results are doubtful; see the notes after them.", "structure": {"cell": {"a": 5.248, "c": 5.636}, "sites": [["Ba", "1a", 0, 0, 0], ["Ru", "2d", "1/3", "2/3", 0.5], ["O", "6k", 0.385, 0, 0.3123]], "relaxed_in": "r²SCAN", "starting_structure": "a calculated one from the Open Quantum Materials Database"}, "values": {"barrier_eV": 2.15, "path_crosses_the_crystal": "in the ab plane", "hops_calculated_in_DFT": [{"between": "two Ba sites", "length_Å": 5.25, "direction": "along a", "saddle_above_the_lowest_form_eV": 2.15}], "neighbours_of_the_moving_ion": {"at_the_limiting_saddle": "2 O at 2.42 Å, 4 more O at 2.88 Å and 4 Ru at 3.43 Å", "nearest_other_atom_there": "O at 3.50 Å", "nearest_O_there_had_they_not_moved": "1.86 Å", "nearest_O_when_it_is_on_its_lattice_site": "6 at 2.68 Å"}, "by_the_learned_potential_alone": {"barrier_without_size_correction_eV": null, "energies_along_the_limiting_hop_without_size_correction_eV": [0.0, 0.32, 1.08, 1.59, 1.86, 1.93, 1.87, 1.61, 1.1, 0.29, 0.0], "limiting_hop_bows_by_Å": 0.1}}, "ground_state": {"method": "r²SCAN", "program": "dft", "energy_above_hull_meV_per_atom": 0, "magnetic_order": "antiferromagnetic"}, "notes_on_the_results": {"notes": ["The barrier isn't corrected for the strain between the defect and its periodic copies, which is often worth 0.1 eV. The potential's correction, from a cell of 324 atoms (15.7 Å), wasn't applied, since its energies shift there against each other by up to 0.38 eV, which is more than strain would explain, so the cell's size may matter more than usual. With the larger cell's energies, the potential's own barrier would go from 1.93 to 1.55 eV. No elastic band was run there, and its forms and saddles were only relaxed again, so one of them may have turned into another. By a sum over point charges, the charge's interaction with its copies makes the barrier too high by about 3.0 eV divided by the static permittivity, which wasn't calculated.", "The supercell's net moment is 0.0 μB with the vacancy at rest, and 0.0 at the saddle. Each was started from one pattern of spins, and other states of the spins or orbitals, which weren't searched, could shift the barrier.", "On the potential's vacancy and saddle, r²SCAN found forces of 0.25 eV/Å (rms). Relaxing them in r²SCAN moved atoms by up to 0.10 Å. That took 1 step for the vacancy and 1 step for the saddle.", "Of 2 candidate hops, the potential has a finished band for each. With no correction for the cell's size, it has the limiting hop's top at 1.93 eV. The lowest hop that this calculation left to the potential is one of 5.64 Å along c, with its top at 4.45 eV.", "No barrier is given for all three directions, since with the charge of Ba as a simple ion, the saddle's supercell has no gap left, so either that isn't its charge or the supercell is too small.", "The potential's own barrier has no value, since the top of a hop that may decide the barrier changes from 1.93 to 1.55 eV between supercells of 54 and 324 atoms. Taken as they stand, its energies give 1.93 eV in this supercell. PET-OMat takes no spins as input, and learned mostly from parallel ones.", "The remaining notes are on the crystal's structure and ground state.", "Without a U, the gap in r²SCAN of a compound with moments on an open d shell can be several times too narrow.", "The ground state leaves out spin–orbit coupling, which is strong on Ru, and can change or remove the moments, and with them the order and any gap."]}, "run_times": {"this_property": ["The learned potential PET-OMat, relaxations and nudged elastic bands for a vacancy's hops, then single points of the smaller cell in MACE-MPA-0 (53 atoms, at least 2 paths, minima and saddles relaxed again with 323 atoms): 3.4 min on 16 vCPUs (AMD EPYC).", "The learned potential PET-OMat, finite-difference Hessian to precondition DFT's steps, 2 runs (53 atoms): 42 s each on 4 vCPUs (AMD EPYC).", "r²SCAN single point, 2 runs (53 atoms, 9 k-points, spin-polarised, charged cell): 43 to 49 s each on 4 vCPUs (AMD EPYC).", "r²SCAN single point, 3 runs (53 atoms, 9 k-points, spin-polarised, charged cell): 26 to 30 s each on 16 vCPUs (AMD EPYC), summing to 85 s.", "Together these used 88 vCPU-minutes."]}}